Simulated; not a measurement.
{"formula": "Rb3DyHo2S6", "space_group": "C2/m", "property": "effective masses", "method": {"name": "r²SCAN+rVV10 without spin–orbit coupling or phonons, as the bare bands' conductivity masses, averaged over each edge's carriers at 300 K", "program": "Our DFT code and BoltzTraP2 26.3.1", "known_error": "We have no test with 4f electrons in the core, and in our tests against HSE06 with spin–orbit coupling, r²SCAN's mean masses were 8% off for the electrons of 12 semiconductors and 13% off for the holes of nine, which were mostly too light."}, "notes": ["A carrier's mass is the harmonic mean over directions.", "The distance to the next band is the least at one k-point, among the states within 0.1 eV of the edge.", "Real 4f levels, which are left out, can lie within the gap, and then take the place of a band edge.", "Spin–orbit coupling splits a degenerate valence top, and can make the holes' density-of-states mass lighter.", "Coordinates of k are in the reciprocal axes of the conventional cell.", "The remaining notes are on the crystal's structure and ground state.", "Dy and Ho are calculated as trivalent, with their 4f electrons held in the core, so those moments and levels are left out. Their PAW files are pslibrary's, regenerated with an added f projector that was set by agreement with VASP.", "The gap in r²SCAN+rVV10 is usually too narrow, but the 4f levels that are left out, above all Pr's and Tb's, can really lie inside a wide gap, and make the real one narrower still."], "structure": {"cell": {"a": 6.968, "b": 12.067, "c": 7.954, "beta": 106.98}, "sites": [["Rb", "2a", 0, 0, 0], ["Rb", "4g", 0, 0.3336, 0], ["Dy", "2d", 0, 0.5, 0.5], ["Ho", "4h", 0, 0.1667, 0.5], ["S", "4i", 0.2299, 0, 0.6931], ["S", "8j", 0.2317, 0.3327, 0.6932]], "relaxed_in": "r²SCAN+rVV10", "starting_structure": "a calculated one from the Alexandria database"}, "values": {"electron_mass_mₑ": 0.53, "electron_masses_by_direction_mₑ": {"along a": 0.48, "along b": 0.48, "normal to the ab plane": 0.66}, "electron_density_of_states_mass_mₑ": 1.3, "effective_density_of_conduction_states_at_300_K_per_cm3": 3.8e+19, "conduction_bottom_at": "zone-boundary point k = (0, 1, 0)", "distance_to_the_next_conduction_band_eV": 0.51, "hole_mass_mₑ": 0.9, "hole_masses_by_direction_mₑ": {"along b": 0.64, "along a": 0.64, "normal to the ab plane": 4.5}, "hole_density_of_states_mass_mₑ": 1.7, "effective_density_of_valence_states_at_300_K_per_cm3": 5.8e+19, "valence_top_at": "Γ", "distance_to_the_next_valence_band_eV": 0.0}, "ground_state": {"method": "r²SCAN+rVV10", "program": "our DFT code", "energy_above_hull_meV_per_atom": 0, "magnetic_order_without_4f_moments": "none"}, "notes_on_the_results": {"notes": ["Two bands meet at the valence top, to within 5 meV."]}, "run_times": {"this_property": ["Our DFT code, r²SCAN+rVV10 single point with band energies, 6 runs (12 atoms, 30 k-points): from 7 s (bands at 55 k-points) to 32 s (bands at 297 k-points) on 16 vCPUs, summing to 1.8 min.", "BoltzTraP2, band interpolation and Boltzmann transport (12 atoms, 6 bands, 673 irreducible k-points): 25 s on 4 vCPUs (AMD EPYC).", "Together these used 30 vCPU-minutes."]}}